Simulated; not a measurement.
{"formula": "YAgMo2O8", "space_group": "C2/m", "property": "band gap under pressure", "method": {"name": "r²SCAN, from cells of slightly less and more volume with the shape and atoms relaxed, at 0 K", "program": "dft", "known_error": "In our tests of r²SCAN on nine mostly stiff crystals without moments, the gap's dE/d ln V was on average 1.0 eV from the measured one and its dE/dP 7 meV per GPa, though a soft crystal's error per GPa can be many times that."}, "notes": ["The remaining notes are on the crystal's structure and ground state.", "r²SCAN puts Cu's and Ag's filled d levels too high, so such a compound's gap is typically 0.8 to 1.5 eV too narrow, and can close."], "caution": "Some of these results are doubtful; see the notes after them.", "structure": {"cell": {"a": 9.849, "b": 10.728, "c": 7.231, "beta": 127.52}, "sites": [["Ag", "4i", 0.1862, 0, 0.5108], ["Y", "4g", 0, 0.1906, 0], ["Mo", "4h", 0, 0.3301, 0.5], ["Mo", "4i", 0.2979, 0, 0.0311], ["O", "4i", 0.0623, 0, 0.8713], ["O", "4i", 0.4773, 0, 0.6644], ["O", "8j", 0.0477, 0.2323, 0.352], ["O", "8j", 0.1708, 0.3703, 0.0879], ["O", "8j", 0.2243, 0.375, 0.75]], "relaxed_in": "r²SCAN", "starting_structure": "a guess, made by putting other elements into another crystal's structure, and relaxing or resizing it with learned potentials"}, "values": {"gap_slope_with_pressure_meV_per_GPa": 5.1, "gap_slope_with_log_volume_eV": -0.56, "least_direct_gap_slope_with_log_volume_eV": -0.56, "hydrostatic_bulk_modulus_GPa": 109}, "ground_state": {"method": "r²SCAN", "program": "dft", "energy_above_hull_meV_per_atom": 0, "band_gap_eV": 2.57, "magnetic_order": "none"}, "notes_on_the_results": {"notes": ["With 2% less and more volume (steps of 0.02 in ln V), and the shape and atoms relaxed, the pressure changes by +2.29 and −2.05 GPa, which is a bulk modulus of 109 GPa. Each 1% of volume changes a by 0.39%, b by 0.34% and c by 0.39%, and the angles too.", "The r²SCAN gap changes by +9 meV when squeezed and by −14 meV when stretched, so dE/d ln V is −0.56 eV and dE/dP is 5.1 meV per GPa.", "The gap stays direct, so the least direct gap has nearly the same slope.", "A slope of under 1 eV in the volume is within the method's error, so even its sign is unsure."]}, "run_times": {"this_property": ["r²SCAN relaxation in a fixed cell, 9 runs (24 atoms, 5×5×5 k-mesh): from 14 s (5 steps) to 91 s (7 steps) on 16 vCPUs, summing to 6.1 min.", "r²SCAN single point with band energies, 3 runs (24 atoms, bands at 48 k-points): from 7 s (32 k-points) to 12 s (36 k-points) on 16 vCPUs, summing to 28 s.", "Together these used 1.8 vCPU-hours."]}}